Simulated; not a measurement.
{"material": "amorphous Fe₅₇Si₁₇B₁₄Ni₁₂", "nominal_atomic_percent": {"B": 14.0, "Fe": 57.0, "Ni": 12.0, "Si": 17.0}, "how_its_cells_were_made": "The learned potential PET-OMat-S 1.0 cooled 4 melts of about 100 atoms (starting temperature 2500 to 2700 K) at 68 to 73 K/ps, with its pressure corrected to DFT's, to 45% of their starting temperature, and then to 300 K in a few ps. VASP, in r²SCAN at one k-point, with collinear spin from a ferromagnetic start, then relaxed each glass's atoms and volume at 0 K. So fast a quench leaves more disorder than a real glass has, and the composition may really crystallise or unmix.", "cell": "Number 4 of 4. One cell's values scatter about the glass's.", "atoms_in_the_cell": {"B": 14, "Fe": 57, "Ni": 12, "Si": 17}, "structure": {"method": "A learned potential's quench, relaxed in r²SCAN by VASP.", "cubic_cell_side_angstrom": 10.249, "positions_angstrom": {"B": [[4.79, 3.14, 3.84], [7.96, 3.93, 3.66], [9.97, 4.96, 6.44], [5.12, 1.29, 3.76], [9.58, 8.48, 5.35], [7.73, 2.43, 2.66], [2.43, 1.98, 8.42], [0.95, 9.41, 9.26], [8.0, 7.5, 2.54], [1.41, 7.74, 2.06], [7.91, 2.29, 9.03], [4.65, 4.15, 0.98], [7.61, 8.85, 9.38], [9.67, 2.15, 8.38]], "Fe": [[2.5, 10.24, 8.01], [1.19, 1.23, 9.87], [8.81, 4.08, 8.09], [6.48, 2.96, 7.45], [9.07, 0.3, 9.44], [5.65, 9.66, 4.8], [5.5, 6.13, 0.87], [7.3, 4.46, 10.05], [2.21, 7.83, 8.01], [8.45, 6.49, 6.31], [1.93, 9.6, 2.96], [1.04, 3.46, 8.56], [9.58, 3.53, 2.22], [0.01, 2.88, 6.31], [3.42, 4.5, 4.85], [4.22, 8.55, 6.54], [9.97, 7.49, 3.56], [2.83, 9.26, 0.21], [1.28, 3.45, 4.21], [9.71, 5.31, 10.19], [0.87, 1.65, 2.46], [9.56, 8.16, 9.38], [8.11, 3.99, 5.77], [7.26, 6.03, 4.06], [8.39, 5.52, 2.09], [3.25, 2.98, 10.07], [2.23, 6.37, 3.56], [4.84, 4.78, 9.23], [4.62, 5.25, 2.89], [4.94, 2.27, 1.95], [1.5, 9.04, 5.43], [1.48, 7.24, 0.0], [9.73, 5.01, 4.27], [6.67, 0.38, 8.91], [5.93, 7.95, 2.7], [8.29, 1.53, 7.03], [7.54, 7.07, 0.41], [8.09, 9.18, 7.12], [9.16, 2.14, 4.2], [5.81, 4.51, 5.27], [4.45, 9.99, 2.44], [7.77, 8.38, 4.39], [2.35, 2.38, 6.43], [8.0, 9.24, 1.22], [1.84, 4.75, 6.58], [4.02, 7.19, 9.49], [6.77, 2.27, 4.51], [2.91, 3.58, 2.43], [3.05, 1.63, 3.83], [5.7, 8.8, 0.41], [6.54, 5.31, 7.52], [4.64, 0.7, 0.12], [6.53, 4.01, 2.15], [4.31, 6.14, 7.16], [6.86, 0.39, 2.86], [0.34, 0.58, 7.29], [3.59, 7.59, 1.82]], "Ni": [[3.02, 5.39, 0.82], [4.39, 1.72, 8.08], [4.75, 6.79, 4.63], [7.25, 1.8, 0.77], [0.55, 6.72, 5.69], [9.47, 2.71, 0.04], [9.72, 9.93, 3.59], [4.67, 2.15, 5.65], [0.77, 5.57, 2.02], [0.29, 6.09, 8.07], [0.37, 9.46, 1.07], [6.22, 7.77, 8.34]], "Si": [[6.06, 0.63, 6.7], [1.2, 3.76, 0.69], [3.6, 8.6, 4.13], [9.13, 1.0, 1.7], [8.26, 6.36, 8.64], [2.73, 6.9, 5.75], [9.7, 7.34, 1.27], [3.36, 0.3, 5.85], [4.19, 3.85, 7.13], [6.3, 7.41, 6.07], [0.94, 1.01, 4.85], [5.66, 2.69, 9.78], [2.82, 1.18, 1.44], [2.48, 5.42, 8.82], [4.55, 9.42, 8.63], [8.07, 0.27, 5.1], [0.07, 8.36, 7.26]]}}, "density": {"method": "The volume that VASP's r²SCAN gave after the learned potential's quench.", "known_error": "Against 31 measured amorphous metals it was 3% high on average, and its root-mean-square error in a change was 9%.", "g_per_cm3": 6.97}}